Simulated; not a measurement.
{"formula": "BiMgSe2I", "space_group": "C2/m", "property": "refractive index and optical absorption", "method": {"name": "r²SCAN+rVV10 by independent particles, moved to HSE06's gap, without excitons, local fields, phonons or spin–orbit coupling", "program": "dft", "known_error": "In our tests on 54 crystals with direct gaps over 1.2 eV, it missed the refractive index measured below the gap by 3% on average, while Abbe numbers were about a quarter too high, and absorption near the edge was often only half the measured."}, "notes": ["If p, d or f levels of Bi and I form a band edge, spin–orbit coupling mixes them, which can shrink the spread between polarisations.", "The onsets share the error of HSE06's gap. In our tests on 56 compounds of Tl, Pb or Bi, HSE06 without spin–orbit coupling missed the measured gap by 0.5 eV on average, and was usually too wide.", "Coordinates of k are in the reciprocal axes of the conventional cell.", "The remaining notes are on the crystal's structure and ground state.", "Without spin–orbit coupling, the gap in r²SCAN+rVV10 of a compound of Pb, Bi or Po can be far wider than the real one, as it is in PbTe and Bi₂Te₃.", "With spin–orbit coupling a gap in r²SCAN+rVV10 is usually too narrow, so it needn't be nearer the real one than the gap without."], "caution": "Some of these results are doubtful; see the notes after them.", "values": {"refractive_index_at_long_wavelengths": 2.89, "electronic_permittivity": 8.35, "refractive_index_at_589_nm": 3.28, "refractive_index_at_589_nm_by_polarisation": {"at 36° from c": 3.0, "at 38° from a": 3.4, "along b": 3.41}, "birefringence_at_long_wavelengths": 0.253, "birefringence_at_589_nm": 0.408, "abbe_number": null, "onset_of_direct_absorption_at_1_per_μm_eV": 2.41, "onset_above_band_gap_eV": 0.05, "onset_of_direct_absorption_at_10_per_μm_eV": 2.85, "direct_absorption_at_589_nm_per_μm": 0, "efficiency_of_an_ideal_solar_cell_0.5_μm_thick_by_direct_absorption_percent": 13.9}, "structure": {"cell": {"a": 13.421, "b": 4.116, "c": 10.134, "beta": 91.46}, "sites": [["Bi", "4i", 0.2901, 0, 0.1898], ["Mg", "2a", 0, 0, 0], ["Mg", "2c", 0, 0, 0.5], ["Se", "4i", 0.0719, 0, 0.756], ["Se", "4i", 0.3629, 0, 0.943], ["I", "4i", 0.3629, 0, 0.5719]], "relaxed_in": "r²SCAN+rVV10", "starting_structure": "a calculated one, made by putting other elements into a structure from the Materials Project or the Crystallography Open Database and relaxing it with the learned potential PET-OMat"}, "ground_state": {"method": "r²SCAN+rVV10", "program": "dft", "energy_above_hull_meV_per_atom": 0, "magnetic_order": "none"}, "notes_on_the_results": {"notes": ["Every transition is moved up by 0.34 eV, which makes the least direct gap 2.37 eV, as in HSE06. That is also its band gap.", "The transition across r²SCAN+rVV10's least direct gap, at a point near k = (0.63, 0, −0.02), is allowed: its Kane energy 2|p|²/m is 1.66 eV, as a mean over polarisations.", "Some polarisation reaches 1 per μm at 2.38 eV, and at 2.63 eV all of them do, a spread of 0.25 eV. The first polarisation lies at 31° from a and the last along b, 90° apart.", "Up to 9 eV, the mean ε₂, smoothed by 0.1 eV, has peaks of 19 at 4.1 eV and 6.4 at 8.0 eV.", "The mean index rises by 0.4652 from 656 to 486 nm, for an Abbe number of 4.9, which doesn't count, since the crystal absorbs at or near those wavelengths.", "Sunlight (AM1.5G) offers 8.0 mA/cm² above the band gap of 2.37 eV, of which a film 500 nm thick on a mirror, with no reflection at its front, absorbs 7.3. With only the radiative loss of a perfect absorber with that gap, a film's efficiency would be 13.9%.", "Spin–orbit coupling, which is left out, narrows the least direct gap by 0.59 eV, and may move the onsets by as much. The absorption at 589 nm could then be much stronger. A solar cell's efficiency could be far from this one."]}, "run_times": {"this_property": ["HSE06 single point with band energies (10 atoms, 48 k-points, bands at 5 k-points): 47 s on 16 vCPUs (Intel Xeon).", "r²SCAN+rVV10 single point with independent-particle optics (10 atoms, 81 k-points, 125 bands, k·p interpolation between the k-points): 80 s on 4 vCPUs (Intel Xeon).", "r²SCAN+rVV10 single point with independent-particle optics (10 atoms, 81 k-points, 1 k-point for the optics, 19 empty bands): 47 s on 4 vCPUs (Intel Xeon).", "Together these used 21 vCPU-minutes."]}}